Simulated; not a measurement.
{"formula": "BaSrIn", "space_group": "C2/m", "property": "electric field gradients and quadrupole couplings", "method": {"name": "r²SCAN", "program": "dft", "known_error": "These runs use the DFT code's usual PAW data, as the ground state did."}, "notes": ["The gradients are for atoms at rest. Vzz is the tensor's principal value of largest size. A coupling is the size of eQVzz/h, for the isotope's tabulated quadrupole moment Q (Stone, IAEA, INDC(NDS)-0833, 2021).", "Spin–orbit coupling is left out, which can move the gradients at and beside In. In our tests it moved some heavy elements' by next to nothing, and Bi's in Bi₂Se₃ by over half.", "The gradients are those of the magnetic state, whose order, uneven filling of the orbitals or slight distortion can give a site a gradient or an asymmetry that the structure's symmetry forbids. Where it makes a site's atoms differ, the largest is given. An NQR line leaves out the hyperfine field of that order, which would split it."], "caution": "Some of these results are doubtful; see the notes after them.", "values": {"sites": {"Ba": {"Vzz_1e21_V_per_m2": 8.31, "asymmetry": 0.08, "isotope": "137Ba", "quadrupole_coupling_size_MHz": 47.4, "highest_NQR_line_MHz": 23.7}, "Sr": {"Vzz_1e21_V_per_m2": 4.18, "asymmetry": 0.02, "isotope": "87Sr", "quadrupole_coupling_size_MHz": 30.9, "highest_NQR_line_MHz": 5.14}, "In": {"Vzz_1e21_V_per_m2": -3.25, "asymmetry": 0.04, "Vzz_axis": "at 57° to its shortest bond (to In)", "isotope": "115In", "quadrupole_coupling_size_MHz": 60.7, "highest_NQR_line_MHz": 10.1}}}, "structure": {"cell": {"a": 17.758, "b": 4.869, "c": 6.792, "beta": 101.25}, "sites": [["Ba", "4i", 0.0835, 0, 0.2846], ["Sr", "4i", 0.3369, 0, 0.177], ["In", "4i", 0.2652, 0, 0.6398]], "relaxed_in": "r²SCAN", "starting_structure": "a calculated one from the Alexandria database"}, "ground_state": {"method": "r²SCAN", "program": "dft", "energy_above_hull_meV_per_atom": 53, "magnetic_order": "ferrimagnetic"}, "notes_on_the_results": {"notes": ["At Ba and Sr, a coarser mesh of k-points may change the gradient by up to a quarter, or by 0.04 × 10²¹ V/m² where it is small.", "The remaining notes are on the crystal's structure and ground state.", "Another structure of this formula, one from Alexandria in space group Pnma, lies 32 meV per atom below the crystal.", "DFT often gives a metal weak moments that the real one lacks, so this one's may not be real."]}, "run_times": {"this_property": ["r²SCAN single point with electric field gradients (6 atoms, 1,500 k-points, spin-polarised): 96 s on 16 vCPUs (Intel Xeon).", "r²SCAN single point with electric field gradients on a coarser k-mesh as a check (6 atoms, 756 k-points, spin-polarised): 3.7 min on 16 vCPUs (Intel Xeon).", "Together these used 85 vCPU-minutes."]}}